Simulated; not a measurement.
{"formula": "Ba3Ti4Nb4O21", "space_group": "C2/c", "property": "electric field gradients and quadrupole couplings", "method": {"name": "r²SCAN", "program": "dft", "known_error": "In our tests on 74 crystals, 83 quadrupole couplings of various elements lay typically 10% from the measured ones, and within 25% four times in five, though small ones can be far off."}, "notes": ["The gradients are for atoms at rest. Vzz is the tensor's principal value of largest size. A coupling is the size of eQVzz/h, for the isotope's tabulated quadrupole moment Q (Stone, IAEA, INDC(NDS)-0833, 2021). A site's number counts its element's sites in the structure's order.", "The remaining notes are on the crystal's structure and ground state.", "The gap in r²SCAN is typically 20 to 30% too narrow, by our tests."], "caution": "Some of these results are doubtful; see the notes after them.", "values": {"sites": {"Ba1": {"Vzz_1e21_V_per_m2": 8.13, "asymmetry": 0.49, "isotope": "137Ba", "quadrupole_coupling_size_MHz": 46.4, "highest_NQR_line_MHz": 24.1}, "Ba2": {"Vzz_1e21_V_per_m2": 8.75, "asymmetry": 0.33, "isotope": "137Ba", "quadrupole_coupling_size_MHz": 49.9, "highest_NQR_line_MHz": 25.4}, "Ti1": {"Vzz_1e21_V_per_m2": -2.36, "asymmetry": 0.6, "isotope": "49Ti", "quadrupole_coupling_size_MHz": 14.1, "highest_NQR_line_MHz": 2.91}, "Ti2": {"Vzz_1e21_V_per_m2": 2.27, "asymmetry": 0.78, "isotope": "49Ti", "quadrupole_coupling_size_MHz": 13.5, "highest_NQR_line_MHz": 2.72}, "Nb1": {"Vzz_1e21_V_per_m2": 4.74, "asymmetry": 0.75, "Vzz_axis": "at 64° to its shortest bond (to O)", "isotope": "93Nb", "quadrupole_coupling_size_MHz": 36.7, "highest_NQR_line_MHz": 5.83}, "Nb2": {"Vzz_1e21_V_per_m2": -3.1, "asymmetry": 0.71, "Vzz_axis": "at 75° to its shortest bond (to O)", "isotope": "93Nb", "quadrupole_coupling_size_MHz": 24.0, "highest_NQR_line_MHz": 3.82}, "O1": {"Vzz_1e21_V_per_m2": -1.82, "asymmetry": 0.38, "isotope": "17O", "quadrupole_coupling_size_MHz": 1.13, "highest_NQR_line_MHz": 0.33}, "O2": {"Vzz_1e21_V_per_m2": 1.81, "asymmetry": 0.72, "isotope": "17O", "quadrupole_coupling_size_MHz": 1.12, "highest_NQR_line_MHz": 0.31}, "O3": {"Vzz_1e21_V_per_m2": -1.76, "asymmetry": 0.75, "isotope": "17O", "quadrupole_coupling_size_MHz": 1.09, "highest_NQR_line_MHz": 0.301}, "O4": {"Vzz_1e21_V_per_m2": 1.45, "asymmetry": 0.98, "isotope": "17O", "quadrupole_coupling_size_MHz": 0.896, "highest_NQR_line_MHz": 0.238}, "O5": {"Vzz_1e21_V_per_m2": 2.27, "asymmetry": 0.48, "isotope": "17O", "quadrupole_coupling_size_MHz": 1.4, "highest_NQR_line_MHz": 0.404}, "O6": {"Vzz_1e21_V_per_m2": -2.53, "asymmetry": 0.46, "isotope": "17O", "quadrupole_coupling_size_MHz": 1.56, "highest_NQR_line_MHz": 0.451}, "O7": {"Vzz_1e21_V_per_m2": 2.05, "asymmetry": 0.77, "isotope": "17O", "quadrupole_coupling_size_MHz": 1.27, "highest_NQR_line_MHz": 0.35}, "O8": {"Vzz_1e21_V_per_m2": -1.57, "asymmetry": 0.46, "isotope": "17O", "quadrupole_coupling_size_MHz": 0.972, "highest_NQR_line_MHz": 0.281}, "O9": {"Vzz_1e21_V_per_m2": -2.16, "asymmetry": 0.63, "isotope": "17O", "quadrupole_coupling_size_MHz": 1.34, "highest_NQR_line_MHz": 0.376}, "O10": {"Vzz_1e21_V_per_m2": -2.01, "asymmetry": 0.73, "isotope": "17O", "quadrupole_coupling_size_MHz": 1.24, "highest_NQR_line_MHz": 0.344}, "O11": {"Vzz_1e21_V_per_m2": -1.97, "asymmetry": 0.33, "isotope": "17O", "quadrupole_coupling_size_MHz": 1.22, "highest_NQR_line_MHz": 0.358}}}, "structure": {"cell": {"a": 15.638, "b": 9.089, "c": 11.765, "beta": 90.08}, "sites": [["Ba", "4e", 0, 0.0884, 0.25], ["Ba", "8f", 0.1995, 0.2961, 0.75], ["Ti", "8f", 0.002, 0.2564, 0.5951], ["Ti", "8f", 0.1231, 0.3811, 0.4089], ["Nb", "8f", 0.12, 0.3722, 0.0958], ["Nb", "8f", 0.1646, 0.0077, 0.4968], ["O", "4e", 0, 0.7092, 0.25], ["O", "8f", 0.0008, 0.2934, 0.4258], ["O", "8f", 0.083, 0.1034, 0.9045], ["O", "8f", 0.086, 0.1052, 0.6028], ["O", "8f", 0.1004, 0.3987, 0.9265], ["O", "8f", 0.1002, 0.4028, 0.252], ["O", "8f", 0.1017, 0.3977, 0.573], ["O", "8f", 0.1563, 0.175, 0.3979], ["O", "8f", 0.1567, 0.1725, 0.1061], ["O", "8f", 0.2392, 0.4268, 0.4015], ["O", "8f", 0.2413, 0.4259, 0.1005]], "relaxed_in": "r²SCAN", "starting_structure": "a guess, made by putting other elements into another crystal's structure, and relaxing or resizing it with learned potentials"}, "ground_state": {"method": "r²SCAN", "program": "dft", "energy_above_hull_meV_per_atom": 0, "magnetic_order": "none"}, "notes_on_the_results": {"notes": ["By Löwdin's projections, Nb1's d orbitals hold 3.03 electrons, and dxy + dx²−y² − (dxz + dyz)/2 − dz² is +0.01, with z along the axis of Vzz; Nb2's d orbitals hold 3.00 electrons, and dxy + dx²−y² − (dxz + dyz)/2 − dz² is +0.02, with z along the axis of Vzz. These counts move charge from anions to cations, so they compare only between sites with like neighbours, and to about 0.03 electron. A positive imbalance makes Vzz more positive, but uneven p orbitals, which aren't counted, often outweigh it.", "Where the asymmetry is near 1, Vzz's sign and axis say little."]}, "run_times": {"this_property": ["r²SCAN single point with electric field gradients (64 atoms, 48 k-points): 23 s on 16 vCPUs (AMD EPYC).", "r²SCAN single point (64 atoms, 48 k-points): 41 s on 16 vCPUs (AMD EPYC).", "Together these used 17 vCPU-minutes."]}}